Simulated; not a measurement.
{"formula": "Ta3V8Sn", "space_group": "P3m1", "property": "Bader charges", "method": {"name": "r²SCAN, with Bader's analysis of the density", "program": "our DFT code", "known_error": "In our tests on over 100 crystals, our DFT code's and VASP's mean charges of an element differed by 0.01 e in the median, and by about 0.3 e at most, in perchlorates, where our DFT code's match a calculation with all the electrons."}, "notes": ["Sites are numbered by element in the order of the structure's list, and are given only where an element's atoms differ by 0.05 e or more.", "A Bader charge is not an oxidation state: in a salt it's usually smaller, and in an alloy it also counts how the atoms share the space.", "Our own script averages the atoms' charges, and gives any maximum of the density on a bond between two like atoms of a non-metal or metalloid to those atoms.", "Electrons between the atoms, as in an electride, count as an atom's unless the density has a maximum there.", "The values leave out spin–orbit coupling."], "values": {"mean_charges_e": {"Ta": 0.24, "V": -0.01, "Sn": -0.65}, "charges_of_unlike_sites_e": {"Ta1": 0.12, "Ta2": 0.36, "Ta3": 0.24, "V1": -0.01, "V2": -0.07, "V3": 0.02, "V4": -0.02}, "mean_basin_volumes_Å3": {"Ta": 18.0, "V": 13.1, "Sn": 21.7}}, "structure": {"cell": {"a": 5.028, "c": 8.261}, "sites": [["Ta", "1a", 0, 0, 0], ["Ta", "1a", 0, 0, 0.3675], ["Ta", "1b", "1/3", "2/3", 0.4877], ["V", "1c", "2/3", "1/3", 0.4326], ["V", "1c", "2/3", "1/3", 0.9376], ["V", "3d", 0.4986, 0.5014, 0.1842], ["V", "3d", 0.8365, 0.1635, 0.6748], ["Sn", "1b", "1/3", "2/3", 0.867]], "relaxed_in": "r²SCAN", "starting_structure": "a calculated one from the Alexandria database"}, "ground_state": {"method": "r²SCAN", "program": "our DFT code", "energy_above_hull_meV_per_atom": 77, "magnetic_order": "none"}, "run_times": {"this_property": ["Our DFT code, r²SCAN single point with Bader charges (12 atoms, 576 k-points): 71 s on 4 vCPUs (AMD EPYC)."]}}